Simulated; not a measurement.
{"formula": "CeRuSi", "space_group": "P4/nmm", "property": "orbital make-up of the electronic states", "method": {"name": "r²SCAN, with Löwdin's projections of the states", "program": "our DFT code", "known_error": "In our tests on 61 crystals, our DFT code and VASP agreed within 0.05 eV on a centre and 1 point on a share nine times in ten, but another choice of orbitals often changes a share by 10 to 60% of itself, and typically moves a centre by 0.1 eV, or by 0.3 for an early metal's d and 0.7 for a metal's p."}, "notes": ["Our DFT code projects the states on free atoms' orbitals, made orthogonal by Löwdin's method, and our own script averages over energy, so counts and shares are approximate.", "A shell's centre is the mean energy of the middle 80% of its filled states, over all its element's atoms, and its marks are the means around their 10% and 90% points. Its count includes its share of the bonds, so a formally empty shell has one too.", "Energies are from the Fermi level, and states are counted down to −12 eV, or −17 for Ce 5d and Si 3p. A shell may have gaps between its marks, so its centre is a mean and needn't be a level. Weight in a distant band can pull a mark far out, and the centre too.", "Densities of states are of both spins, and are converged to about 5%, except beside narrow peaks and in dips. Those at the Fermi level are averaged over about 0.1 eV, so beside a steep edge they take in its tail.", "The rest of the states lies in shells that aren't named, such as most elements' outer s, or in no orbital, as between the atoms. Most metals' empty p shells aren't projected on, so their neighbours' counts and shares take in part of that weight.", "The d shell of Ce is wide enough to take in part of the neighbours' states, so its weight in the filled states and at the Fermi level can be too high.", "These states are calculated without spin–orbit coupling, which would split Ce 4f.", "The remaining notes are on the crystal's structure and ground state.", "A real form can lie above another if it is made at high pressure or temperature. DFT can also misrank two forms, as r²SCAN puts rutile above anatase, and hcp Co above bcc.", "r²SCAN leaves the 4f electron of trivalent Ce at the Fermi level, which can make an insulator a metal. A partly filled 4f shell has several states in r²SCAN, and a calculation can end in one that is up to 0.1 eV per atom above the lowest.", "r²SCAN can give a metal moments that are too large, or that the real one lacks, and can choose the wrong order."], "caution": "The crystal's structure or ground state is in some doubt; see the notes after the results.", "values": {"filled_shells": {"Ce 5d": {"electrons_per_atom": 2.3, "centre_eV": -2.09, "lower_mark_eV": -6.2, "upper_mark_eV": -0.3}, "Ce 4f": {"electrons_per_atom": 1.1, "centre_eV": -0.48, "lower_mark_eV": -2.0, "upper_mark_eV": -0.1}, "Ru 4d": {"electrons_per_atom": 7.4, "centre_eV": -2.65, "lower_mark_eV": -5.1, "upper_mark_eV": -1.0}, "Si 3p": {"electrons_per_atom": 2.7, "centre_eV": -3.12, "lower_mark_eV": -4.8, "upper_mark_eV": -0.9}}, "states_at_the_fermi_level_per_eV_per_atom": 1.0, "mean_states_per_eV_per_atom_in_ranges_from_the_fermi_level": {"−1.5 to 0 eV": 1.01, "−0.3 to 0 eV": 1.08, "0 to 0.3 eV": 0.95, "0 to 1.5 eV": 2.44}, "shares_at_the_fermi_level_percent": {"Ce 4f": 40, "Ce 5d": 30, "Ru 4d": 13, "Si 3p": 9, "the rest": 8}, "states_at_the_fermi_level_per_eV_per_atom_of_its_element": {"Ce 5d": 0.89, "Ce 4f": 1.21, "Ru 4d": 0.4, "Si 3p": 0.27}}, "structure": {"origin_choice": 2, "cell": {"a": 4.212, "c": 6.9}, "sites": [["Ce", "2c", 0.25, 0.25, 0.3201], ["Ru", "2a", 0.75, 0.25, 0], ["Si", "2c", 0.25, 0.25, 0.8262]], "relaxed_in": "r²SCAN", "starting_structure": "a measured one from the Crystallography Open Database"}, "ground_state": {"method": "r²SCAN", "program": "our DFT code", "energy_above_hull_meV_per_atom": 9, "magnetic_order": "ferromagnetic", "kind_of_order_is_decided_in_this_method": false}, "notes_on_the_results": {"notes": ["Within 1.5 eV of the Fermi level the density of states, per eV and atom and averaged over about 0.1 eV, is highest (5.99) at +1.40 eV. Within 1.5 eV of the Fermi level it is lowest (0.55) at −0.90 eV.", "The remaining notes are on the crystal's structure and ground state.", "The crystal lies 9 meV per atom above another structure of this formula, one built by analogy with a form of TbRuSi, in space group Pnma.", "The magnetic order is undecided, since the lowest states are too close to rank with confidence."]}, "run_times": {"this_property": ["Our DFT code, r²SCAN single point with density of states (6 atoms, 405 k-points, 2,560-point k-mesh for the density of states, spin-polarised): 29 s on 16 vCPUs (AMD EPYC)."]}}